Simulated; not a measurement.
{"material": "amorphous Cu₅₀Ti₃₇Hf₁₃", "family": "amorphous metals", "design": {"base": "Cu", "second": "Hf", "second_percent": 13, "third": "Ti", "third_percent": 37, "fourth": null, "fourth_percent": 0}, "nominal_atomic_percent": {"Cu": 50.0, "Hf": 13.0, "Ti": 37.0}, "method": "One cell of this glass, which learned potentials quenched from the melt and DFT then relaxed. One cell's values scatter about the glass's. So fast a quench leaves more disorder than a real glass has, and the composition may really crystallise or unmix. VASP then calculated the cells in r²SCAN at one k-point, without spin. A cell counts as relaxed if no force is over 0.15 eV/Å. For the moduli, our DFT code relaxed the atoms of this cell further, to a tolerance of 0.01 eV/Å, in r²SCAN at one k-point, at VASP's volume and with spin treated as in VASP. No atom moved by more than 0.05 Å. Our DFT code then relaxed the atoms again under each of six strains, at ±1%. A cell gives no moduli if an atom then moves by over 0.15 Å. One k-point is coarse for a metal, so a finer mesh could move the moduli either way. The moduli are Voigt's averages, an upper bound. Neighbours are counted within the mean of their solid-angle shells, and their means are over the atoms. The mean bond length averages each kind of bond's median. The formation energy is from the elements' crystals and molecules, whose runs had their own cutoff and k-meshes, with no correction.", "check_against_measurements": {"summary": "Against measurements on amorphous metals, this method's mean error, and its root-mean-square error in a change, were: density 3% high and 9% (31 cases); Young's modulus 9% low and 17% (58 cases, and 2 with no value). Over amorphous materials of all sorts, they were 1% high and 2% for 50 bond lengths, and 1% high and 13% for 53 coordination numbers. No formation energy or thermal conductivity was compared. Magnetisations were compared almost only for alloys rich in Fe, Co and Ni. The spins start parallel, so a dilute alloy can keep a moment here and really be no ferromagnet, as Co₄₅Y₅₅ did, with 0.12 T. Moduli for which DFT relaxed the atoms under strain, as here, weren't compared with measurements. In those that were, a learned potential proposed how the atoms shift, which relaxes them less fully, and so gives stiffer values. So this record's method is probably further below measured moduli, on average, than that comparison shows.", "properties": {"density": {"bar": "missed, with an error in a change of 9%, against a bar of 5.5% and 80% for predicting no change", "least_change_taken_as_resolved": "10%"}, "Young's modulus": {"bar": "unchecked", "least_change_taken_as_resolved": "22%"}}}, "atoms_in_the_cell": {"Cu": 50, "Hf": 13, "Ti": 37}, "density_g_per_cm3": 8.017, "youngs_modulus_gpa": 93.101, "mean_coordination": 12.34, "mean_bond_length_angstrom": 2.777, "formation_energy_ev_per_atom": 0.002, "bulk_modulus_gpa": 131.471, "shear_modulus_gpa": 33.684, "failures": [], "structure_from_the_learned_potential": {"cubic_cell_side_angstrom": 11.463, "positions_angstrom": {"Cu": [[2.84, 10.298, 2.427], [7.996, 10.527, 5.179], [10.613, 9.925, 5.859], [6.998, 9.146, 10.033], [0.661, 5.695, 0.759], [4.762, 2.895, 4.922], [6.187, 1.151, 1.133], [3.745, 2.802, 2.659], [6.912, 4.247, 5.334], [8.874, 5.55, 4.365], [2.841, 1.845, 9.458], [11.436, 0.917, 6.579], [4.938, 7.077, 1.5], [3.591, 4.17, 9.112], [2.736, 9.791, 11.423], [0.638, 10.504, 1.469], [10.395, 3.39, 0.119], [4.705, 9.015, 3.119], [8.149, 8.018, 4.931], [8.218, 2.96, 1.447], [7.892, 6.55, 9.437], [6.461, 2.686, 3.224], [4.498, 8.106, 10.63], [0.326, 6.788, 10.043], [4.255, 9.788, 7.297], [6.158, 6.622, 5.618], [10.197, 4.606, 2.371], [0.377, 9.196, 10.592], [9.733, 0.773, 4.726], [11.175, 10.207, 8.325], [2.749, 6.106, 10.765], [7.216, 9.45, 2.968], [3.225, 9.978, 4.959], [5.132, 4.963, 3.622], [8.8, 10.869, 9.457], [10.546, 7.539, 4.988], [10.666, 11.328, 10.998], [0.893, 1.687, 0.125], [3.924, 6.428, 8.679], [5.515, 3.66, 1.242], [6.505, 0.084, 10.309], [3.329, 3.519, 0.065], [3.564, 7.695, 6.498], [6.446, 7.168, 3.323], [2.648, 1.572, 5.007], [1.388, 9.122, 6.371], [1.47, 6.82, 5.554], [5.272, 1.198, 8.24], [4.671, 0.324, 6.046], [1.855, 1.194, 2.631]], "Hf": [[8.447, 5.992, 6.915], [5.525, 9.983, 0.84], [3.473, 0.867, 0.599], [5.506, 5.619, 10.724], [8.755, 10.095, 0.785], [2.306, 8.541, 8.93], [1.149, 3.992, 10.223], [5.599, 2.587, 10.336], [6.991, 1.58, 5.779], [10.529, 1.214, 2.0], [5.936, 7.753, 8.054], [2.285, 0.034, 7.254], [4.799, 0.324, 3.482]], "Ti": [[11.035, 7.609, 7.566], [8.05, 4.128, 10.214], [8.532, 8.892, 7.311], [4.246, 5.264, 6.307], [3.479, 7.021, 3.961], [9.545, 8.352, 9.924], [9.221, 0.205, 7.165], [2.383, 7.761, 1.309], [1.431, 11.338, 9.931], [11.03, 8.189, 1.17], [1.641, 5.736, 7.811], [9.149, 7.268, 2.65], [10.599, 1.888, 9.242], [3.209, 5.213, 1.899], [9.478, 3.062, 6.661], [6.177, 4.312, 8.001], [6.688, 10.685, 7.78], [0.986, 3.135, 7.329], [7.395, 7.548, 0.578], [0.809, 11.223, 4.305], [3.786, 2.718, 7.145], [0.79, 6.148, 3.185], [0.174, 2.582, 4.542], [7.328, 5.211, 1.987], [7.87, 0.514, 2.904], [9.87, 9.898, 3.412], [9.59, 5.887, 0.182], [8.937, 3.085, 3.918], [4.176, 10.751, 9.606], [2.395, 4.259, 4.615], [11.098, 5.046, 5.803], [10.492, 4.794, 8.583], [7.832, 1.999, 8.569], [8.5, 1.394, 11.123], [5.878, 9.239, 5.347], [1.102, 3.495, 2.08], [1.077, 8.781, 3.686]]}}, "structure_relaxed_by_dft": {"cubic_cell_side_angstrom": 11.461, "positions_angstrom": {"Cu": [[2.816, 10.345, 2.459], [7.874, 10.545, 5.151], [10.701, 9.902, 5.868], [6.977, 9.195, 10.05], [0.614, 5.718, 0.766], [4.768, 2.89, 4.963], [6.134, 1.205, 1.095], [3.729, 2.783, 2.742], [6.953, 4.241, 5.323], [8.988, 5.465, 4.405], [2.828, 1.85, 9.491], [11.442, 0.893, 6.494], [4.872, 7.064, 1.46], [3.585, 4.194, 9.121], [2.848, 9.775, 0.04], [0.701, 10.551, 1.357], [10.364, 3.434, 0.07], [4.623, 8.997, 3.039], [8.066, 7.956, 4.915], [8.174, 3.032, 1.387], [8.042, 6.642, 9.409], [6.432, 2.69, 3.221], [4.574, 8.134, 10.615], [0.336, 6.723, 10.049], [4.274, 9.803, 7.31], [6.118, 6.575, 5.638], [10.18, 4.547, 2.327], [0.454, 9.103, 10.588], [9.693, 0.755, 4.677], [11.239, 10.266, 8.32], [2.805, 6.087, 10.798], [7.149, 9.444, 2.976], [3.225, 9.98, 4.961], [5.12, 4.939, 3.672], [8.759, 10.941, 9.416], [10.479, 7.495, 5.116], [10.648, 11.222, 10.918], [0.841, 1.648, 0.126], [4.0, 6.423, 8.683], [5.478, 3.681, 1.28], [6.508, 0.146, 10.282], [3.369, 3.55, 0.07], [3.604, 7.707, 6.499], [6.351, 7.186, 3.311], [2.658, 1.52, 5.005], [1.46, 9.115, 6.434], [1.459, 6.818, 5.594], [5.296, 1.182, 8.249], [4.648, 0.331, 6.05], [1.81, 1.214, 2.622]], "Hf": [[8.462, 5.957, 6.926], [5.569, 10.058, 0.818], [3.463, 0.921, 0.641], [5.618, 5.685, 10.713], [8.733, 10.137, 0.792], [2.39, 8.493, 8.953], [1.168, 3.951, 10.277], [5.611, 2.676, 10.308], [6.984, 1.577, 5.775], [10.497, 1.179, 1.949], [6.016, 7.762, 8.047], [2.281, 0.048, 7.301], [4.857, 0.281, 3.516]], "Ti": [[11.127, 7.673, 7.692], [8.12, 4.171, 10.046], [8.587, 8.855, 7.235], [4.181, 5.239, 6.355], [3.48, 6.981, 3.974], [9.55, 8.57, 9.872], [9.225, 0.173, 7.09], [2.333, 7.756, 1.338], [1.497, 11.277, 10.018], [10.979, 8.293, 1.237], [1.612, 5.739, 7.87], [9.157, 7.22, 2.723], [10.649, 1.807, 9.15], [3.178, 5.214, 1.947], [9.469, 3.023, 6.619], [6.159, 4.271, 7.958], [6.72, 10.679, 7.77], [1.058, 3.098, 7.291], [7.374, 7.608, 0.657], [0.847, 11.149, 4.262], [3.799, 2.692, 7.189], [0.718, 6.198, 3.208], [0.13, 2.52, 4.488], [7.299, 5.259, 1.992], [7.831, 0.528, 2.797], [9.759, 9.876, 3.465], [9.578, 5.972, 0.193], [8.875, 3.053, 3.844], [4.166, 10.79, 9.615], [2.349, 4.25, 4.618], [11.159, 4.958, 5.773], [10.554, 4.694, 8.565], [7.861, 2.006, 8.511], [8.532, 1.424, 11.11], [5.811, 9.19, 5.32], [1.106, 3.517, 2.074], [1.034, 8.785, 3.77]]}}, "run_times": ["tight r²SCAN relaxation in our DFT code, 6 runs (100 atoms): 44 to 183 s each on 16 vCPUs (AMD EPYC, Intel Xeon).", "r²SCAN relaxations in our DFT code at a strain of each sign, 25 runs (100 atoms): 66 to 208 s each on 16 vCPUs (AMD EPYC, Intel Xeon)."]}